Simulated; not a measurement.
{"material": "amorphous B₄₉H₃₀N₂₁ at 2.272 g/cm³", "nominal_atomic_percent": {"B": 49.0, "H": 30.0, "N": 21.0}, "how_its_cells_were_made": "Learned potentials (NEPs) cooled 6 melts of about 127 atoms (starting temperature 3300 to 4000 K) at 7.1 to 35 K/ps, at the stated density. Of several coolings of each, the amorphous one of lowest energy was annealed by the learned potential PET-MAD. The amorphous ones were 5 from NEP89. VASP, in r²SCAN+rVV10 without spin, then relaxed each glass's atoms at 0 K. Springs hindered gas molecules from forming while it was hot. The density is an input. So fast a quench leaves far more dangling bonds than a real film has, and the composition may really crystallise or unmix.", "remarks": ["Some of these results are doubtful; see the notes after them."], "cells": 5, "density": {"method": "It's an input.", "g_per_cm3": 2.27}, "pressure": {"method": "The static pressure at that density, in r²SCAN+rVV10 by our DFT code.", "known_error": "It was within 1.5 GPa of VASP's in 19 films. It depends on the quench, and isn't a prediction of a deposited film's stress.", "gpa": 9.7}, "thermal_conductivity": {"method": "Calculated by the harmonic theory of Allen and Feldman, in r²SCAN+rVV10 without spin, by our plane-wave PAW DFT code. That relaxed each cell's atoms again at its volume, to 0.003 eV/Å, and found its force constants by perturbation theory, at 500 eV and the k-point (¼, ¼, ¼). They were interpolated to 4×4×4 wavevectors, with the long-ranged forces of the Born charges. A mode's diffusivity sums its couplings to the others by the heat flux, and we gave that sum's delta function a Gaussian's standard deviation of 2.1 to 2.3 meV, which is four spacings of the lower half of the modes. The modes have Bose–Einstein statistics, and the structure is frozen at every temperature. Anharmonicity, the long free paths of sound waves, any electrons' heat and a film's interfaces are left out.", "known_error": "It failed its check, and can read far too low. For 17 films of silicon nitride, silicon and carbon at room temperature, it gave a median 0.7 of the measured value, and 0.4 to 1.0 for eight in ten. It told them apart no better than one constant does. Hydrogenated silicon came out at a third of the measured value, and a bulk diamond-like carbon at under a tenth. Three carbon films read 0.8 to 1.5 at room temperature, and 0.4 to 0.9 at 100 K.", "numerical_tests": "In tests on ten networks' cells, more k-points moved the value at 300 K by 1% or less, and the Born charges' forces by up to 3%. Twice the atoms raised silicon's by 11%. VASP's force constants, with our own sum, agreed within about 1% in one cell.", "cautions": ["Some of these results are doubtful; see the notes after them."], "at_300_k_w_per_m_k": 1.36, "its_standard_error_over_the_cells": 0.04, "by_cell_at_300_k_w_per_m_k": {"1": 1.26, "2": 1.48, "3": 1.37, "4": 1.38, "5": 1.32}, "thermal_diffusivity_at_300_k_mm2_per_s": 0.573, "by_temperature_w_per_m_k": {"100 K": 0.421, "150 K": 0.71, "200 K": 0.969, "250 K": 1.19, "300 K": 1.36, "400 K": 1.62, "500 K": 1.79, "600 K": 1.9}, "notes_on_the_results": {"cautions": ["In cells 2, 3, 4 and 5, halving or doubling the Gaussian changes the value at 300 K by 10 to 12%.", "In every cell, halving or doubling the Gaussian changes the value at 100 K by 24 to 32%."]}}, "minimum_thermal_conductivity": {"method": "Cahill and Pohl's formula, for comparison, with the speeds of sound from Voigt's averages of VASP's r²SCAN+rVV10 elastic constants. For those a learned potential proposed how the ions follow a strain.", "known_error": "For 17 films, the value at 300 K was a median 0.75 of the measured one, and 0.55 to 1.5 for eight in ten. It told them apart no better than one constant does.", "longitudinal_and_transverse_speeds_km_per_s": [11.9, 6.99], "at_300_k_w_per_m_k": 2.0, "at_high_temperature_w_per_m_k": 4.2}, "thermodynamics": {"method": "Our harmonic sums over the same r²SCAN+rVV10 modes of our DFT code, at constant volume.", "known_error": "They weren't checked against measurements. They leave out anharmonicity, expansion, the glass transition and the configurational entropy.", "heat_capacity_j_per_g_k": {"100 K": 0.156, "150 K": 0.352, "200 K": 0.582, "250 K": 0.821, "300 K": 1.05, "400 K": 1.44, "500 K": 1.73, "600 K": 1.94}, "vibrational_entropy_at_300_k_j_per_k_and_mole_of_atoms": 5.28, "zero_point_energy_mev_per_atom": 187.0}, "vibrations": {"method": "Our sums over the same harmonic r²SCAN+rVV10 modes and Allen–Feldman diffusivities of our DFT code, with the cells pooled. A participation ratio is 1 where all atoms share a mode's energy equally.", "known_error": "They weren't checked against measurements. In four cells of various glasses, VASP's wavenumbers agreed within about 5 cm⁻¹ (root mean square). So small a cell describes the lowest band poorly, and overstates a localised mode's participation ratio.", "columns": ["per cent of the modes", "their mean diffusivity in mm²/s", "per cent of the conductivity at 300 K", "their mean participation ratio at Γ", "per cent of the infrared intensity at Γ, by the Born charges of every cell"], "by_wavenumber_per_cm": {"0 to 200": [2.6, 1.899, 23.5, 0.32, 1.2], "200 to 400": [10.8, 0.76, 33.4, 0.37, 2.5], "400 to 600": [15.6, 0.51, 24.5, 0.39, 4.7], "600 to 800": [17.1, 0.339, 12.1, 0.38, 8.2], "800 to 1000": [17.0, 0.203, 4.4, 0.28, 11.5], "1000 to 1200": [14.8, 0.141, 1.5, 0.22, 20.0], "1200 to 1400": [8.7, 0.104, 0.4, 0.12, 19.6], "1400 to 1600": [2.8, 0.059, 0.0, 0.05, 9.2], "1600 to 1800": [0.7, 0.006, 0.0, 0.02, 1.4], "1800 to 2000": [0.1, 0.021, 0.0, 0.01, 0.7], "2000 to 2200": [0.8, 0.002, 0.0, 0.01, 1.5], "2200 to 2400": [0.6, 0.002, 0.0, 0.01, 2.0], "2400 to 2600": [1.2, 0.002, 0.0, 0.01, 3.1], "2600 to 2800": [2.4, 0.002, 0.0, 0.01, 3.4], "2800 to 3000": [1.0, 0.006, 0.0, 0.01, 2.8], "3000 to 3200": [0.4, 0.003, 0.0, 0.01, 2.0], "3200 to 3400": [1.4, 0.001, 0.0, 0.01, 3.0], "3400 to 3600": [1.9, 0.001, 0.0, 0.01, 3.0], "3600 to 3800": [0.2, 0.0, 0.0, 0.01, 0.2]}}, "dielectric_response": {"method": "Perturbation theory in r²SCAN+rVV10 by our DFT code, on a shifted 2×2×2 mesh, with the ions' part from the harmonic modes at Γ. One soft mode can dominate that part in a cell, so these are medians over every cell.", "known_error": "These weren't checked against measurements, and defect levels in a quenched cell's gap can inflate them. In 16 cells the electronic constant was a median 7% above that of a method in VASP, and the static one 11%.", "electronic_dielectric_constant": 5.96, "static_dielectric_constant": 10.3, "mean_born_charges_e": {"B": 0.84, "H": -0.02, "N": -1.99}}, "notes_on_the_results": {"remarks": ["1 of the 6 melts ended with crystallites or stacked layers, and is left out."]}, "run_times": ["r²SCAN+rVV10 relaxation, perturbation theory with a field and Allen–Feldman sums in our DFT code, 5 runs (126 to 128 atoms): 424 to 581 s each on 16 vCPUs (AMD EPYC)."]}